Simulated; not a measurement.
{"formula": "Ti2NbFe", "space_group": "P4/mmm", "property": "magnetic moments under pressure", "method": {"name": "r²SCAN, from cells of slightly less and more volume with the shape and atoms relaxed, at 0 K", "program": "dft", "known_error": "In our tests of r²SCAN on three strongly magnetic metals, the net moment's fall with pressure was within 12% of the measured one in two of them, but three times too small in YFe₂, and in 29 crystals whose d ln m/d ln V was 1 or more, another meta-GGA found no magnetic order in half, and typically differed by a factor of two in the rest."}, "notes": ["The remaining notes are on the crystal's structure and ground state.", "r²SCAN puts the magnetic metals Cr, Fe and Co too low in energy beside many of their compounds, so one that has been made can seem unstable, most of all where that element is among its competing phases.", "r²SCAN can give a metal moments that are too large, or that the real one lacks, and can choose the wrong order."], "values": {"log_moment_slope_with_log_volume": 5.14, "hydrostatic_bulk_modulus_GPa": 137}, "structure": {"cell": {"a": 2.996, "c": 6.853}, "sites": [["Ti", "2g", 0, 0, 0.2894], ["Nb", "1c", 0.5, 0.5, 0], ["Fe", "1d", 0.5, 0.5, 0.5]], "relaxed_in": "r²SCAN", "starting_structure": "a calculated one from the Alexandria database"}, "ground_state": {"method": "r²SCAN", "program": "dft", "energy_above_hull_meV_per_atom": 48, "magnetic_order": "ferrimagnetic"}, "notes_on_the_results": {"notes": ["With 2% less and more volume (steps of 0.02 in ln V), and the shape and atoms relaxed, in the same magnetic order, the pressure changes by +2.84 and −2.64 GPa, which is a bulk modulus of 137 GPa. Each 1% of volume changes a by 0.32% and c by 0.37%.", "The integral of the spin density's size, which is 0.60 μB per atom, changes by −10.52% when squeezed and by +10.03% when stretched, so d ln m/d ln V is 5.14. The net moment changes by −0.015 and +0.002 μB per formula unit."]}, "run_times": {"this_property": ["r²SCAN relaxation in a fixed cell, 5 runs (4 atoms, 3,388 k-points, spin-polarised): from 13 s (1 step) to 19 s (3 steps) on 16 vCPUs, summing to 88 s."]}}